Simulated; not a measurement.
{"subject": "Diffusion of one S adatom on bare ZrN(100)", "series": ["Adatoms on bare ZrN(100), in which the adatom changes", "S adatoms on bare faces of compounds and semiconductors, in which the substrate changes"], "substrate": "The cell has Zr₃₆N₃₆ and one adatom, in 9.71 × 9.71 Å at 90°, and is 22.4 Å high. The slab was cut from the bulk crystal, with 4 atomic layers. The lowest 2 are held at the bulk's places. Its lattice constants are r²SCAN+rVV10's. The clean slab was relaxed in each semilocal method, also from one random shake, which found nothing lower by over 0.02 eV.", "method": {"r²SCAN+rVV10": "Plane-wave PAW in the DFT code, with a cutoff of 510 eV (the middle of a smooth one), 3 × 3 k-points centred on Γ, Gaussian smearing of 0.15 eV extrapolated to zero, and a dipole correction. Sites and saddles were run without spin, unless a test of each found a lower magnetic state. Each site and saddle is converged to 0.03 eV/Å on DFT's own forces, and each saddle's DFT curvature along its path is negative or nearly zero, unless a doubt says otherwise. Forces had an SCF tolerance of 1e-6 eV an atom, which is looser than the default. Each energy had the default, and the program's search for lower electronic states.", "rev-vdW-DF2": "Converged in the same way in the same cell, with a cutoff of 510 eV. Its points began at r²SCAN+rVV10's, and it had no search of its own for other sites or paths.", "RPBE": "Converged in the same way in the same cell, with a cutoff of 510 eV. Its points began at r²SCAN+rVV10's, and it had no search of its own for other sites or paths.", "search": "The learned potential PET-MAD-S v1.6.0, corrected to this case's 18 r²SCAN+rVV10 points, proposed the structures. From 6 unlike places it found 3 sites and traced 2 paths between sites. Exchange with the surface's atoms isn't covered. Every energy here is DFT's, but which sites a saddle joins, and the stability of each point in other directions, rest on that corrected potential.", "left_out": "The energies have no zero-point or thermal part, and no spin–orbit coupling. The cell is neutral, and the surface has no defects but those named."}, "known_errors": ["Against 87 measured barriers on flat faces, mostly of metals, r²SCAN+rVV10's median error is 26% (0.08 eV), more often too high than too low, which misses our mark of 20%. Between cases that share an adatom or a substrate and differ by over 0.1 eV, it has the right order in 169 of 186 pairs, with a mean error of 47% of the mean difference. The measurements have errors too, and those of different laboratories sometimes differ severalfold. Only 9 of them aren't on metals (Ge(001), Si(001), TiO2(110), graphene), and there the median error is 31% (0.09 eV), or 26% in PBEsol.", "Against 26 measured adsorption energies of metal atoms, nearly all on metals, r²SCAN+rVV10's median error is 26% (0.53 eV; always guessing the measured median gives 15%), and it binds too strongly in 21. That misses our mark of 10%.", "A harder search from other starts, begun on another potential, was made for 19 random cases of this sort (4 slower ones, on the less symmetric faces above all, had not ended, and may do worse). It changed 1 of 18 barriers by over 0.03 eV (+0.12 eV), and 3 more had a value in only one of the searches. Rearranged structures are only met by chance, and it met one over 0.1 eV below the usual search's lowest in 4 of those cases. In one its lowest site was 0.1 eV (3%) lower.", "Thicker or wider slabs of this sort weren't tried with an adatom."], "meanings": "An adsorption energy is from the clean slab and the free atom, and is negative where the atom binds. A barrier for hopping is the highest saddle on the lowest route that was found from the adatom's lowest site to a copy of it, less that site's energy. A structure counts as rearranged, and not as a site, if an atom of the slab has left its place, or if the adatom lies over 2 Å below where it would touch the slab from above (by covalent radii).", "doubts": ["Some of these results are doubtful; see the notes after them."], "energies_eV": {"barrier for hopping, in the easiest direction": {"r²SCAN+rVV10": 0.225, "rev-vdW-DF2": 0.217, "RPBE": 0.115}, "adsorption energy": {"r²SCAN+rVV10": -5.148, "rev-vdW-DF2": -4.793, "RPBE": -4.403}}, "agreement_between_methods": ["The barrier for hopping spans 0.110 eV among these 3 methods, or 59% of their mean size.", "The adsorption energy spans 0.745 eV among these 3 methods, or 16% of their mean size.", "They agree on the sign of each energy that more than one of them gives."], "rates_per_second": {"about": "At 25, 100, 250 and 400 °C, for crossing one copy of that saddle from the site that its barrier counts from, by transition-state theory with no tunnelling or recrossing. Every method takes r²SCAN+rVV10's prefactors, which treat the adatom alone, on a held slab, as a quantum harmonic oscillator. The prefactors haven't been checked against measurements, and an error of 0.1 eV in a barrier changes a rate 49-fold at 25 °C and 5.6-fold at 400 °C.", "hopping, in the easiest direction": {"prefactor": "5.8e12, 5.9e12, 5.9e12, 5.9e12 (from vibrations of 4.1, 4.3 and 9.1 THz at the site, and 2.4 and 11.2 THz across the saddle)", "note": "The barrier is under 3 kT from 250 °C in RPBE. The motion is then no longer by separate hops, and the rate is only a scale.", "r²SCAN+rVV10": "9.2e8, 5.4e9, 4.0e10, 1.2e11", "rev-vdW-DF2": "1.3e9, 6.9e9, 4.8e10, 1.4e11", "RPBE": "6.6e10, 1.6e11, 4.6e11, 8.1e11", "fastest_over_slowest": "72, 31, 11, 6.7"}}, "routes_in_r²SCAN+rVV10": {"barrier for hopping, in the easiest direction": "Routes of this height span the whole plane. On the corrected potential one of them has 2 moves, of 1.7 and 1.7 Å, and advances by (-3.2, 0.0) Å."}, "sites_and_saddles_in_r²SCAN+rVV10": {"lowest site": {"nearest_neighbours_A": "1 Zr at 2.57, 1 Zr at 2.58", "height_over_the_clean_slab's_outermost_atom_A": 2.16, "most_displaced_atom_of_the_slab": "Zr, by 0.26 Å", "adatom's_Bader_charge_e": -1.17, "adatom's_Hirshfeld_moment_muB": 0.0, "change_in_the_work_function_eV": 1.28, "atoms_around_the_adatom_A": "S 0.00 0.00 0.00; Zr 0.00 -1.56 -2.04; Zr 0.00 1.57 -2.04; N 1.74 0.01 -2.36; N -1.74 0.01 -2.36; N 1.60 -3.21 -2.15; N -1.60 -3.21 -2.15; N 1.60 3.22 -2.15; N -1.60 3.22 -2.15"}, "saddle of the hop": {"energy_over_the_lowest_site_eV": 0.225, "nearest_neighbours_A": "1 Zr at 2.32", "height_over_the_clean_slab's_outermost_atom_A": 2.52, "most_displaced_atom_of_the_slab": "Zr, by 0.44 Å", "adatom's_Bader_charge_e": -1.11, "adatom's_Hirshfeld_moment_muB": 0.0, "change_in_the_work_function_eV": 1.63, "adatom's_rough_share_of_the_motion_along_the_path": 0.92, "atoms_around_the_adatom_A": "S 0.00 0.00 0.00; Zr 0.00 -0.66 -2.22; N -1.66 0.94 -2.66; N 1.66 0.94 -2.66; Zr 0.00 2.52 -2.59; N -1.61 -2.31 -2.57; N 1.62 -2.31 -2.57"}, "other site 1": {"energy_over_the_lowest_site_eV": 0.195, "nearest_neighbours_A": "1 Zr at 2.30", "height_over_the_clean_slab's_outermost_atom_A": 2.64, "most_displaced_atom_of_the_slab": "Zr, by 0.49 Å", "adatom's_Bader_charge_e": -1.09, "adatom's_Hirshfeld_moment_muB": 0.0, "change_in_the_work_function_eV": 1.72, "atoms_around_the_adatom_A": "S 0.00 0.00 0.00; Zr 0.00 -0.01 -2.30; N 1.63 1.62 -2.73; N -1.63 1.62 -2.73; N 1.63 -1.64 -2.73; N -1.63 -1.64 -2.73"}}, "clean_surface": {"work_function_eV": {"r²SCAN+rVV10": 2.27, "rev-vdW-DF2": 2.72, "RPBE": 2.16}, "top_layer's_d_band_centre_from_the_Fermi_level_eV": {"r²SCAN+rVV10": {"Zr": 1.39}}}, "free_atom": {"moment_muB": {"r²SCAN+rVV10": 2.0, "rev-vdW-DF2": 2.0, "RPBE": 2.0}}, "notes_on_the_results": {"doubts": ["For the lowest site, saddle of the hop, other site 1 and clean slab, the program warned in r²SCAN+rVV10 that some electron density remains in the middle of the vacuum.", "For the lowest site, saddle of the hop, other site 1 and clean slab, the program warned in rev-vdW-DF2 that some electron density remains in the middle of the vacuum.", "For the lowest site, saddle of the hop, other site 1 and clean slab, the program warned in RPBE that some electron density remains in the middle of the vacuum."]}, "run_times": ["r²SCAN+rVV10 relaxation of a clean slab (72 atoms): 314 s on 16 vCPUs (AMD EPYC).", "search for sites and paths on the learned potential PET-MAD-S v1.6.0 (73 atoms): 91 s on 8 vCPUs (AMD EPYC).", "r²SCAN+rVV10 single points that steer the search in the DFT code, 2 runs (73 atoms): 12 to 20 s each on one H100.", "search for sites and paths on the learned potential PET-MAD-S v1.6.0, corrected to the DFT points so far, 2 runs (73 atoms): 128 to 240 s each on 8 vCPUs (AMD EPYC).", "r²SCAN+rVV10 points that settle a minimum, and its search for lower states, in the DFT code, 2 runs (73 atoms): 53 to 88 s each on one H100.", "r²SCAN+rVV10 points that settle a saddle, and its search for lower states, in the DFT code (73 atoms): 59 s on one H100.", "r²SCAN+rVV10 single point of a clean slab, with the search for lower states, in the DFT code (72 atoms): 300 s on 16 vCPUs (AMD EPYC).", "r²SCAN+rVV10 states of a free atom in the DFT code (1 atoms): 369 s on 8 vCPUs (AMD EPYC).", "r²SCAN+rVV10 single points for the adatom's vibrations in the DFT code, 2 runs (73 atoms): 19 to 26 s each on one H100.", "rev-vdW-DF2 relaxation of a clean slab, 2 runs (72 atoms): 18 to 188 s each on 16 vCPUs (AMD EPYC).", "rev-vdW-DF2 single point of a clean slab, with the search for lower states, in the DFT code (72 atoms): 168 s on 16 vCPUs (AMD EPYC).", "rev-vdW-DF2 states of a free atom in the DFT code (1 atoms): 233 s on 8 vCPUs (AMD EPYC 9755).", "rev-vdW-DF2 points that settle a minimum, and its search for lower states, in the DFT code, 2 runs (73 atoms): 30 to 31 s each on one H100.", "rev-vdW-DF2 points that settle a saddle, and its search for lower states, in the DFT code (73 atoms): 40 s on one H100.", "RPBE relaxation of a clean slab, 2 runs (72 atoms): 15 to 161 s each on 16 vCPUs (AMD EPYC).", "RPBE single point of a clean slab, with the search for lower states, in the DFT code (72 atoms): 232 s on 16 vCPUs (AMD EPYC).", "RPBE states of a free atom in the DFT code (1 atoms): 69 s on 8 vCPUs (AMD EPYC 9755).", "RPBE points that settle a minimum, and its search for lower states, in the DFT code, 2 runs (73 atoms): 34 to 35 s each on one H100.", "RPBE points that settle a saddle, and its search for lower states, in the DFT code (73 atoms): 35 s on one H100."]}